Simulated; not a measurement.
{"formula": "Rb2ZrCl8", "space_group": "C2/m", "property": "orbital make-up of the electronic states", "method": {"name": "r²SCAN+rVV10, with Löwdin's projections of the states", "program": "our DFT code", "known_error": "In our tests on 61 crystals, our DFT code and VASP agreed within 0.05 eV on a centre and 1 point on a share nine times in ten, but another choice of orbitals often changes a share by 10 to 60% of itself, and typically moves a centre by 0.1 eV, or by 0.3 for an early metal's d and 0.7 for a metal's p."}, "notes": ["Our DFT code projects the states on free atoms' orbitals, made orthogonal by Löwdin's method, and our own script averages over energy, so counts and shares are approximate.", "A shell's centre is the mean energy of the middle 80% of its filled states, over all its element's atoms, and its marks are the means around their 10% and 90% points. Its count includes its share of the bonds, so a formally empty shell has one too.", "Energies are from the valence-band top, and states are counted down to −17 eV. A shell may have gaps between its marks, so its centre is a mean and needn't be a level. Weight in a distant band can pull a mark far out, and the centre too.", "The shares of the highest filled and the lowest empty state are means over any states that are degenerate with them. Those within 0.3 eV can differ, since a flatter band nearby can outweigh that state.", "The rest of the states lies in shells that aren't named, such as most elements' outer s, or in no orbital, as between the atoms. Most metals' empty p shells aren't projected on, so their neighbours' counts and shares take in part of that weight.", "These states are calculated without spin–orbit coupling, which would split Rb 4p.", "The remaining notes are on the crystal's structure and ground state.", "The gap of a halide in r²SCAN+rVV10 is typically 25 to 35% too narrow, by our tests."], "caution": "The crystal's structure or ground state is in some doubt; see the notes after the results.", "values": {"filled_shells": {"Rb 4p": {"electrons_per_atom": 6.0, "centre_eV": -8.88, "lower_mark_eV": -9.0, "upper_mark_eV": -8.8}, "Zr 4d": {"electrons_per_atom": 2.4, "centre_eV": null, "lower_mark_eV": null, "upper_mark_eV": -1.9}, "Cl 3p": {"electrons_per_atom": 5.4, "centre_eV": -1.57, "lower_mark_eV": -3.5, "upper_mark_eV": -0.4}}, "shares_within_0.3_eV_of_the_valence_band_top_percent": {"Cl 3p": 99, "the rest": 1}, "shares_within_0.3_eV_of_the_conduction_band_bottom_percent": {"Cl 3p": 81, "Zr 4d": 11, "the rest": 7}, "shares_of_the_highest_filled_state_percent": {"Cl 3p": 100}, "shares_of_the_lowest_empty_state_percent": {"Cl 3p": 71, "Zr 4d": 22, "the rest": 7}}, "structure": {"cell": {"a": 10.531, "b": 8.873, "c": 8.08, "beta": 113.04}, "sites": [["Rb", "4i", 0.2361, 0, 0.6227], ["Zr", "2a", 0, 0, 0], ["Cl", "4i", 0.2383, 0, 0.0141], ["Cl", "4i", 0.4234, 0, 0.3721], ["Cl", "8j", 0.0641, 0.1925, 0.242]], "relaxed_in": "r²SCAN+rVV10", "starting_structure": "a calculated one from the Alexandria database"}, "ground_state": {"method": "r²SCAN+rVV10", "program": "our DFT code", "energy_above_hull_meV_per_atom": 70, "magnetic_order": "none"}, "notes_on_the_results": {"notes": ["Part of Zr 4d lies far down, among the s bands, which pull its lower mark down to −12.0 eV, and can pull its centre too, which comes out at −3.16 eV, so neither is given as a value.", "The highest energy at which Rb 4p holds most of the states is −8.79 eV, and the next band begins 3.60 eV above that.", "The remaining notes are on the crystal's structure and ground state.", "The crystal's relaxation moved far from the starting structure."]}, "run_times": {"this_property": ["Our DFT code, r²SCAN+rVV10 single point with density of states (11 atoms, 4×4×4 k-mesh, 648-point k-mesh for the density of states): 23 s on 16 vCPUs (Intel Xeon)."]}}